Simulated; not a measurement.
{"material": "amorphous As₁₃Se₈₇", "family": "infrared chalcogenide glasses", "design": {"base": "Se", "second": "As", "second_percent": 13, "third": null, "third_percent": 0, "fourth": null, "fourth_percent": 0}, "nominal_atomic_percent": {"As": 13.0, "Se": 87.0}, "method": "One cell of this glass, which learned potentials quenched from the melt and DFT then relaxed. One cell's values scatter about the glass's. The melts were cooled under a load, which was chosen to bring six trial glasses near their measured densities. So fast a quench leaves more disorder than a real glass has, and the composition may really crystallise or unmix. VASP then calculated the cells in r²SCAN+rVV10 at one k-point, without spin. A cell counts as relaxed if no force is over 0.15 eV/Å. A learned potential proposes how the ions follow a strain or a field, and directions in which it slides are pinned. That can leave one cell's modulus a fifth too high. The moduli are Voigt's averages, an upper bound. Neighbours are counted within 0.4 Å of the sum of their covalent radii but not across four-membered rings, and their means are over the atoms. The mean bond length averages each kind of bond's median. The formation energy is from the elements' crystals and molecules, whose runs had their own cutoff and k-meshes, with no correction. The electrons' responses are plain r²SCAN's. The spectrum is of independent electrons on a finer mesh, with the empty bands raised by HSE06's shift. Tauc's line is fitted where α is 100,000 to 400,000 per cm. The index is at 1550 nm, from that spectrum alone. The index leaves out the defects' absorption, below the Tauc gap or under 0.25 eV in r²SCAN. A nearly gapless cell's index can be a fifth from the others'.", "check_against_measurements": {"summary": "Against measurements on chalcogenide films and glasses, this method's mean error, and its root-mean-square error in a change, were: density 3% low and 4% (32 cases, and 1 with no value); Young's modulus 14% low and 20% (32 cases); index 7% high and 11% (18 cases); dielectric constant κ 4% high and 24% (8 cases, and 2 with no value); Tauc gap 22% low and 29% (27 cases). Over amorphous materials of all sorts, they were 1% high and 2% for 50 bond lengths, and 1% high and 13% for 53 coordination numbers. Between like materials the Tauc gap did no better than predicting no change. There were too few cases to judge dielectric constant κ. No formation energy or thermal conductivity was compared.", "properties": {"density": {"bar": "met", "least_change_taken_as_resolved": "10%"}, "Young's modulus": {"bar": "missed, with an error in a change of 20%, against a bar of 13% and 44% for predicting no change", "least_change_taken_as_resolved": "22%"}, "refractive index": {"bar": "missed, with an error in a change of 11%, against a bar of 3.5% and 22% for predicting no change", "least_change_taken_as_resolved": "13%"}, "mean bond length": {"bar": "missed, with an error in a change of 2.7% among films, against a bar of 2% and 22% for predicting no change", "least_change_taken_as_resolved": "4%"}, "mean coordination number": {"bar": "missed, with an error in a change of 13% (15% among films), against a bar of 10% and 69% for predicting no change", "least_change_taken_as_resolved": "17%"}}, "failed": {"Tauc gap, between like materials": "an error in a change of 29%, against a bar of 9% and 24% for predicting no change"}}, "atoms_in_the_cell": {"As": 14, "Se": 89}, "density_g_per_cm3": 4.226, "youngs_modulus_gpa": 12.535, "mean_coordination": 2.136, "mean_bond_length_angstrom": 2.385, "formation_energy_ev_per_atom": 0.058, "bulk_modulus_gpa": 10.904, "shear_modulus_gpa": 4.79, "failures": [], "structure_from_the_learned_potential": {"cubic_cell_side_angstrom": 14.587, "positions_angstrom": {"As": [[1.927, 7.265, 7.333], [0.149, 0.422, 12.36], [2.809, 4.175, 8.562], [9.418, 9.595, 7.875], [6.438, 6.608, 5.797], [13.325, 9.493, 5.511], [11.292, 11.499, 2.492], [4.487, 13.573, 12.777], [0.4, 13.735, 4.253], [7.781, 4.287, 7.898], [10.674, 0.935, 7.315], [14.215, 10.405, 13.804], [8.689, 9.413, 1.025], [10.887, 5.727, 6.162]], "Se": [[3.797, 1.418, 0.397], [6.038, 3.486, 1.422], [10.727, 1.799, 2.423], [13.107, 11.843, 6.088], [0.158, 1.738, 14.393], [5.735, 8.355, 2.303], [4.558, 10.29, 1.698], [8.646, 9.529, 10.153], [0.229, 3.086, 3.176], [12.974, 1.632, 11.271], [5.494, 14.441, 3.11], [9.229, 0.686, 9.252], [0.378, 10.042, 9.015], [13.854, 0.687, 5.649], [1.3, 9.595, 2.382], [7.075, 1.171, 8.365], [11.641, 3.056, 7.969], [5.694, 12.49, 4.374], [7.807, 6.728, 7.761], [10.783, 12.226, 5.947], [8.31, 3.991, 1.509], [8.057, 12.938, 1.113], [1.246, 4.871, 11.945], [11.98, 12.781, 11.582], [11.028, 9.074, 4.891], [13.663, 9.386, 3.076], [5.464, 12.516, 7.901], [6.403, 4.014, 9.922], [8.831, 4.531, 3.725], [9.739, 3.809, 11.464], [3.382, 4.563, 10.989], [8.706, 7.869, 13.758], [6.552, 13.299, 11.534], [8.54, 2.173, 12.823], [5.204, 1.298, 13.114], [12.432, 0.192, 2.656], [4.281, 7.024, 8.042], [14.015, 6.965, 0.128], [13.052, 4.676, 2.636], [1.988, 1.218, 11.059], [6.057, 11.586, 10.072], [10.821, 8.688, 10.61], [4.655, 8.425, 9.819], [7.559, 11.063, 14.279], [3.703, 10.59, 13.092], [0.611, 11.667, 11.995], [7.84, 5.139, 11.403], [12.012, 13.194, 0.968], [4.619, 7.146, 11.87], [11.798, 6.899, 4.276], [7.596, 9.834, 6.22], [0.428, 3.734, 8.772], [1.14, 11.377, 0.875], [2.137, 2.955, 14.346], [0.133, 5.691, 10.05], [5.164, 5.304, 0.164], [2.461, 7.228, 4.998], [2.08, 10.183, 10.892], [4.097, 6.761, 1.609], [2.145, 4.334, 2.726], [7.433, 0.221, 6.256], [9.121, 1.716, 5.633], [12.221, 3.746, 5.782], [12.361, 6.794, 7.792], [12.214, 6.085, 13.458], [3.013, 4.916, 4.837], [10.188, 6.269, 0.063], [5.521, 9.175, 12.762], [12.552, 14.357, 9.907], [3.918, 1.056, 4.386], [9.812, 13.232, 12.222], [0.591, 8.306, 13.179], [1.425, 13.849, 7.829], [3.701, 2.07, 8.185], [1.997, 0.654, 3.113], [1.901, 12.683, 5.856], [9.955, 11.919, 8.117], [5.478, 10.332, 7.144], [1.35, 1.397, 6.914], [11.008, 9.989, 0.668], [6.086, 4.245, 6.189], [3.82, 11.23, 3.714], [11.768, 3.436, 1.102], [3.091, 13.772, 10.802], [11.021, 6.545, 9.719], [9.911, 0.563, 13.686], [8.936, 12.056, 3.054], [8.129, 6.735, 3.984], [1.804, 9.663, 7.236]]}}, "structure_relaxed_by_dft": {"cubic_cell_side_angstrom": 14.696, "positions_angstrom": {"As": [[1.835, 7.436, 7.858], [0.384, 0.744, 12.58], [2.577, 4.379, 8.448], [9.052, 9.737, 7.532], [6.45, 6.566, 5.796], [13.388, 9.531, 5.493], [11.293, 11.428, 1.926], [4.563, 14.016, 12.945], [0.449, 13.665, 4.404], [7.681, 4.212, 7.925], [10.541, 0.797, 7.637], [14.572, 10.562, 14.033], [9.139, 9.032, 0.411], [10.936, 5.799, 6.506]], "Se": [[3.821, 1.533, 0.689], [6.263, 3.537, 1.599], [10.896, 1.575, 2.439], [13.039, 11.869, 6.084], [0.281, 2.08, 14.626], [6.186, 8.558, 2.405], [4.698, 10.248, 1.701], [8.507, 9.839, 9.892], [0.211, 3.081, 3.405], [13.192, 1.918, 11.695], [5.537, 14.437, 3.071], [8.773, 0.534, 9.303], [0.203, 10.412, 9.095], [13.855, 0.548, 5.65], [1.338, 9.471, 2.451], [6.826, 1.234, 8.157], [11.648, 2.891, 8.266], [5.913, 12.483, 4.314], [7.66, 6.69, 7.878], [10.791, 12.278, 5.485], [8.55, 4.088, 1.594], [7.885, 12.439, 0.198], [1.264, 5.102, 12.073], [12.255, 13.13, 11.448], [11.132, 9.003, 4.876], [13.757, 9.421, 3.066], [5.548, 12.688, 8.189], [6.27, 3.854, 9.897], [9.049, 4.6, 3.818], [9.71, 3.681, 11.459], [3.324, 4.958, 11.002], [9.288, 7.418, 13.337], [6.608, 13.351, 11.825], [8.643, 2.126, 12.99], [5.348, 1.473, 13.59], [12.562, 14.616, 2.555], [4.31, 7.199, 8.063], [14.355, 7.105, 0.245], [13.106, 4.534, 2.787], [2.219, 1.676, 11.337], [5.297, 11.824, 10.589], [10.81, 9.529, 10.28], [4.821, 8.66, 9.764], [7.851, 10.435, 13.58], [4.175, 10.559, 12.909], [0.931, 11.93, 12.28], [7.801, 4.991, 11.333], [12.212, 13.233, 0.659], [4.979, 7.052, 11.677], [11.944, 6.799, 4.551], [7.01, 9.727, 6.216], [0.283, 3.781, 8.931], [1.437, 11.347, 1.049], [2.308, 3.206, 0.009], [14.517, 5.649, 10.271], [5.154, 5.404, 0.732], [1.701, 7.135, 5.484], [1.931, 10.389, 10.84], [4.705, 6.737, 2.62], [2.124, 4.409, 3.056], [7.402, 0.406, 6.023], [9.291, 1.743, 5.776], [12.197, 3.75, 6.141], [12.435, 7.013, 8.029], [12.795, 5.891, 13.625], [2.751, 4.994, 5.233], [10.665, 5.953, 14.591], [5.543, 8.748, 13.288], [12.769, 0.269, 10.049], [4.016, 0.917, 4.43], [10.041, 13.426, 12.075], [0.755, 8.437, 13.335], [1.231, 14.009, 7.987], [3.502, 2.318, 8.124], [2.016, 0.552, 3.285], [2.002, 12.858, 6.101], [9.588, 12.108, 7.486], [5.098, 10.561, 7.406], [1.098, 1.408, 6.969], [11.308, 9.993, 14.684], [6.13, 4.185, 6.093], [4.059, 11.144, 3.787], [11.986, 3.24, 1.173], [3.31, 14.361, 10.854], [11.278, 7.241, 10.074], [10.088, 0.498, 13.729], [8.855, 11.856, 2.22], [8.337, 6.794, 4.143], [1.682, 9.822, 7.401]]}}, "run_times": ["melt and quench on a learned NEP in LAMMPS, and an anneal on PET-MAD-S 1.6, 6 runs (97 to 104 atoms): 634 to 1,070 s each on 4 vCPUs (AMD EPYC, Intel Xeon).", "r²SCAN+rVV10 relaxation in VASP, 6 runs (97 to 104 atoms): 883 to 2,355 s each on 16 vCPUs (AMD EPYC, Intel Xeon).", "r²SCAN response to a field in VASP, 4 runs (97 to 104 atoms): 2,349 to 4,725 s each on 16 vCPUs (AMD EPYC, Intel Xeon).", "r²SCAN+rVV10 force constants in VASP, 4 runs (97 to 104 atoms): 482 to 863 s each on 16 vCPUs (AMD EPYC, Intel Xeon).", "r²SCAN+rVV10 elastic constants in VASP, 6 runs (97 to 104 atoms): 989 to 1,861 s each on 16 vCPUs (AMD EPYC, Intel Xeon).", "HSE06 levels in VASP, 4 runs (97 to 104 atoms): 158 to 245 s each on 16 vCPUs (AMD EPYC).", "r²SCAN optical spectrum in VASP, 4 runs (97 to 104 atoms): 459 to 831 s each on 16 vCPUs (AMD EPYC, Intel Xeon)."]}